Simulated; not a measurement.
{"material": "Ni₃Al with Fe on 7 of 15 Ni sites and Sn on 2 of 5 Al sites", "family": "alloyed compounds of solder joints and wire bonds", "design": {"compound": "Ni3Al", "pad_additive": "Fe", "pad_percent": 50, "solder_additive": "Sn", "solder_percent": 50}, "formula": "Ni8Fe7Al3Sn2", "started_from": "a structure of the plain compound from a list of calculated crystals, which a learned potential may have relaxed", "space_group_of_that_start": "Pm-3m", "method": "r²SCAN, at 0 K, with the cell and atoms relaxed and without spin–orbit coupling", "check_against_measurements": {"summary": "For plain compounds the change of volume passed its check against diffraction, where differences between two missed by 1.6 percentage points (root mean square, 106 crystals), or 2.1 for those of Fe and Co (19). So did an additive's effect on it in alloys without Fe or Co, missing by 0.8 in 10 series. The heat was compared with calorimetry on 52 crystals, and on 11 additions, whose effects it missed by 3.7 kJ for each mole of atoms, against a bar of 2.5, and the energy above rivals is unchecked.", "properties": {"change of volume": {"bar": "missed, with an error in an additive's effect of 1.01 percentage points in alloys with Fe or Co, the only ones that missed, against a bar of 1 and 1.7 for predicting no change", "least_change_taken_as_resolved": "2.2 percentage points"}, "heat of reaction": {"bar": "missed, with an error in a change of 11 kJ for each mole of atoms, against a bar of 8 and 27 for predicting no change", "least_change_taken_as_resolved": "11.1 kJ/mol of atoms"}}}, "warnings": "The compound is in the lowest of the ordered structures that were tried, which isn't always the one that is known, and it may form only when hot or under pressure. Most measured compounds of Cu, Ni, Fe and Co give out more heat than is calculated, so a positive heat needn't mean that one doesn't form. The rivals are the elements and a list of binary compounds, calculated in the same way, with no solid solutions or ternary compounds. Phonons aren't tested.", "volume_change_on_forming_from_the_solid_elements_percent": -8.92, "heat_of_formation_kJ_per_mole_of_atoms": -16.92, "energy_above_its_rivals_kJ_per_mole_of_atoms": 11.1, "rivals_lowest_mixture_by_shares_of_the_atoms": {"Fe": 0.25, "Ni3Sn2": 0.25, "NiAl": 0.3, "NiFe": 0.2}, "largest_move_of_an_atom_on_relaxing_angstrom": 0.21, "largest_strain_of_the_cells_shape_percent": 3.1, "passes_the_test_of_stability": false, "test_of_stability": "On relaxing, no atom moves by over 0.6 Å and the cell's shape strains by at most 12%. The crystal also lies at most 5 kJ for each mole of atoms above its rivals, or, if the compound without additives already lies above its own rivals, at most 5 kJ more than that.", "volume_cubic_angstrom_per_atom": 12.267, "density_g_per_cm3": 7.979, "structure_before_relaxing": {"cell_angstrom": [[5.0818, 0.0, 0.0], [0.0, 6.2239, 0.0], [-2.5409, -2.0746, 7.3349]], "symbols": ["Al", "Fe", "Fe", "Fe", "Al", "Fe", "Ni", "Ni", "Al", "Fe", "Ni", "Fe", "Sn", "Ni", "Fe", "Ni", "Sn", "Ni", "Ni", "Ni"], "fractional_positions": [[0.0, 0.0, 0.0], [0.1, 0.9, 0.7], [0.2, 0.3, 0.9], [0.5, 0.0, 0.0], [0.8, 0.2, 0.6], [0.9, 0.1, 0.3], [-0.0, 0.5, 0.5], [0.3, 0.2, 0.6], [0.6, 0.4, 0.2], [0.7, 0.3, 0.9], [0.8, 0.7, 0.1], [0.1, 0.4, 0.2], [0.4, 0.6, 0.8], [0.5, 0.5, 0.5], [0.6, 0.9, 0.7], [0.9, 0.6, 0.8], [0.2, 0.8, 0.4], [0.3, 0.7, 0.1], [0.4, 0.1, 0.3], [0.7, 0.8, 0.4]]}, "structure_after_relaxing": {"cell_angstrom": [[5.1331, -0.1002, -0.0633], [-0.1227, 6.3532, -0.0767], [-2.617, -2.158, 7.5852]], "symbols": ["Al", "Fe", "Fe", "Fe", "Al", "Fe", "Ni", "Ni", "Al", "Fe", "Ni", "Fe", "Sn", "Ni", "Fe", "Ni", "Sn", "Ni", "Ni", "Ni"], "fractional_positions": [[0.01126, -0.02794, 0.00699], [0.1053, 0.91435, 0.70595], [0.1877, 0.28513, 0.90227], [0.51377, 0.01203, 0.01006], [0.7811, 0.21714, 0.59314], [0.89343, 0.10636, 0.29865], [-0.01529, 0.5001, 0.4963], [0.28132, 0.19762, 0.58963], [0.5976, 0.42327, 0.21295], [0.69903, 0.28657, 0.90328], [0.80092, 0.69199, 0.09943], [0.08549, 0.37469, 0.19262], [0.39895, 0.59261, 0.79506], [0.49951, 0.50048, 0.49504], [0.61866, 0.9135, 0.7068], [0.9022, 0.5955, 0.80159], [0.21034, 0.79562, 0.39191], [0.30602, 0.69418, 0.09694], [0.40744, 0.10969, 0.29615], [0.71523, 0.81712, 0.40523]]}, "additives_sites": "One ordered arrangement, the lowest that the learned potential PET-MAD found on relaxing candidates. It also gave the starting volume.", "moments_from_a_parallel_start_bohr_magnetons": [-0.1, 2.73, 2.71, 2.71, -0.07, 2.75, 0.26, 0.33, -0.08, 2.71, 0.21, 2.7, -0.05, 0.15, 2.67, 0.19, -0.04, 0.15, 0.28, 0.25], "run_times": ["search of arrangements with the learned potential PET-MAD (20 atoms): 192 s on 16 vCPUs (AMD EPYC).", "r²SCAN relaxation of the cell, 2 runs (20 atoms): 1,309 to 3,324 s each on 16 vCPUs (AMD EPYC, Intel Xeon).", "r²SCAN relaxation of the cell, 2 runs (20 atoms): 453 to 712 s each on 60 vCPUs (AMD EPYC, Intel Xeon)."]}